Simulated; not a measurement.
{"formula": "LuNi2Sn", "space_group": "Fm-3m", "property": "surface energy and work function", "of": {"face": "(1 1 1)", "termination": "half a plane of Lu, with Ni at 0.92 Å beneath it as cut"}, "method": {"name": "r²SCAN on a slab", "program": "dft", "known_error": "In our r²SCAN tests, work functions were 0.2 eV too low on average and up to 0.7 (37 faces of 16 crystals), and five elements' mean surface energies within 21% of measurement; compounds' are untested."}, "notes": ["The slab has no spin, so any moment that Ni would take up at the face is left out.", "The surface stress is rough: in our test on one face of a metal, it went from 0.8 to 1.9 N/m with the mesh and the thickness.", "The cut leaves half of one plane on each side, and a face that ends in a whole plane can have very different values.", "The cut breaks 23.0 Lu–Ni (2.75 Å), 17.2 Lu–Sn (3.17 Å), 17.2 Ni–Ni (3.17 Å) and 11.5 Ni–Sn (2.75 Å) bonds per nm², for the two new faces together.", "The slab is bare and stoichiometric. A learned potential (PET-OMat) chose its cut and starting positions, from which r²SCAN relaxed it. A reconstruction may have been missed, and no other thickness was tried.", "The values leave out spin–orbit coupling.", "The remaining notes are on the crystal's structure and ground state.", "A real form can lie above another if it is made at high pressure or temperature. DFT can also misrank two forms, as r²SCAN puts rutile above anatase, and hcp Co above bcc."], "caution": "Some of these results are doubtful; see the notes after them.", "values": {"surface_energy_J_per_m2": 1.6, "work_function_eV": 2.88, "tensile_surface_stress_averaged_over_directions_N_per_m": 4.7, "outer_atoms_move_out_from_slab_middle_A": {"Lu": 0.03}}, "structure": {"cell": {"a": 6.342}, "sites": [["Lu", "4a", 0, 0, 0], ["Ni", "8c", 0.25, 0.25, 0.25], ["Sn", "4b", 0.5, 0.5, 0.5]], "relaxed_in": "r²SCAN", "starting_structure": "a measured one from the Crystallography Open Database", "slab": {"atoms": 32, "thickness_A": 14.6, "surface_cell": {"a": 4.48, "b": 7.77, "gamma": 90.0}}}, "ground_state": {"method": "r²SCAN", "program": "dft", "energy_above_hull_meV_per_atom": 40, "magnetic_order": "none"}, "notes_on_the_results": {"notes": ["Relaxing moves Ni atoms by up to 1.3 Å, so the values are of a face that has rearranged, and may no longer end as it was cut.", "Another cut of this face gives 1.5 J/m², as the mean of its two sides.", "The remaining notes are on the crystal's structure and ground state.", "The crystal lies 40 meV per atom above another structure of this formula, one from OQMD in space group P6_3/mmc."]}, "run_times": {"this_property": ["The learned potential PET-OMat, first guess at the structure, which DFT may not use (4 atoms): 11 s on 4 vCPUs (AMD EPYC).", "The learned potential PET-OMat, screening and relaxations of candidate slabs, 3 runs (at most 112 atoms): from 33 s (1 face) to 1.8 min (8 faces) on 16 vCPUs, summing to 3.0 min.", "r²SCAN relaxation in a fixed cell, 5 runs (cell with vacuum): from 15 s (16 atoms, 81 k-points, 5 steps) to 77 s (40 atoms, 45 k-points, 5 steps) on 16 vCPUs (AMD EPYC), summing to 3.3 min.", "r²SCAN single point, 7 runs: from 18 s (16 atoms, 169 k-points, cell with vacuum) to 89 s (40 atoms, 91 k-points, cell with vacuum) on 16 vCPUs, summing to 5.0 min.", "r²SCAN single point, 3 runs (4 atoms): from 51 s (3,042 k-points) to 58 s (3,393 k-points) on 4 vCPUs, summing to 2.8 min.", "Together these used 3.2 vCPU-hours.", "These runs were for 5 cuts of its faces together."]}}